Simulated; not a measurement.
{"formula": "Rb4Ce3YSe8", "space_group": "R-3m", "property": "relaxed structure and formation energy", "method": {"name": "r²SCAN+rVV10", "program": "dft"}, "notes": ["A learned potential took the relaxation's first steps, and DFT finished it. No distortion of lower symmetry was looked for, except any that an order of spins or orbitals brings, so the crystal may be unstable against one.", "The hull is built from a list of measured and predicted phases of these elements, in the same method. Most of those were relaxed by a learned potential and then loosely by DFT, which in a few left the potential's cell as it was.", "In our tests the cohesive energies of 22 transition metals missed by 0.4 eV per atom on average, and a compound carries its elements' errors in proportion.", "A label such as Rb1 counts that element's sites, in the structure's order.", "The formation energy is relative to bcc Rb, fcc Ce, hcp Y (ferromagnetic in r²SCAN+rVV10, unlike the real metal; the moments lower that metal by about 40 meV per Y atom) and trigonal Se.", "Our list of phases has no other structure of this formula, so none was compared.", "r²SCAN leaves the 4f electron of trivalent Ce at the Fermi level, which can make an insulator a metal. A partly filled 4f shell has several states in r²SCAN, and a calculation can end in one that is up to 0.1 eV per atom above the lowest.", "r²SCAN+rVV10 can choose the wrong magnetic order, or give one to a crystal that really has none.", "The moment on Ce is the spin alone, without the orbital moment, which opposes the spin and is usually larger."], "caution": "Some of these results are doubtful; see the notes after them.", "structure": {"cell": {"a": 8.687, "c": 23.664}, "sites": [["Rb", "3a", 0, 0, 0], ["Rb", "9e", 0.5, 0, 0], ["Ce", "9d", 0.5, 0, 0.5], ["Y", "3b", 0, 0, 0.5], ["Se", "6c", 0, 0, 0.2348], ["Se", "18h", 0.1625, 0.8375, 0.5669]], "relaxed_in": "r²SCAN+rVV10", "before_relaxation": {"source": "a calculated one from the Alexandria database", "space_group": "R-3m", "cell": {"a": 8.745, "c": 23.968}, "sites": [["Rb", "3a", 0, 0, 0], ["Rb", "9e", 0.5, 0, 0], ["Ce", "9d", 0.5, 0, 0.5], ["Y", "3b", 0, 0, 0.5], ["Se", "6c", 0, 0, 0.2335], ["Se", "18h", 0.1631, 0.8369, 0.566]]}}, "values": {"formation_energy_eV_per_atom": -2.019, "energy_above_hull_meV_per_atom": 4, "cohesive_energy_eV_per_atom": 4.66, "band_gap_eV": 0.95, "density_g_per_cm3": 4.78, "volume_Å3_per_atom": 32.22, "magnetic_order": "ferrimagnetic", "kind_of_order_is_decided_in_this_method": false, "net_moment_μB_per_formula_unit": 1.0, "dimensions_of_bonding": 3, "is_polar": false, "nearest_neighbours_Å": {"Y–Se": 2.91, "Ce–Se": 2.98, "Rb–Se": 3.42}, "neighbours": {"Rb1": "6 Se at 3.49 Å [RbSe₆ octahedron, angles 79 to 101°]", "Rb2": "6 Se (4 at 3.42 and 2 at 3.43 Å) [RbSe₆ octahedron, angles 76 to 104°]", "Ce": "6 Se (2 at 2.98 and 4 at 2.99 Å) [CeSe₆ octahedron, angles 84 to 96°]", "Y": "6 Se at 2.91 Å [YSe₆ octahedron, angles 87 to 93°]", "Se1": "3 Ce at 2.98 Å and 3 Rb at 3.43 Å", "Se2": "1 Y at 2.91 Å, 2 Ce at 2.99 Å and 3 Rb (2 at 3.42 and 1 at 3.49 Å)"}, "lowest_mixture_of_other_formulas": [{"formula": "RbCeSe2", "space_group": "R-3m", "share_of_atoms": 0.75, "formation_energy_eV_per_atom": -2.017, "structure_is_from": "the Materials Project"}, {"formula": "RbYSe2", "space_group": "R-3m", "share_of_atoms": 0.25, "formation_energy_eV_per_atom": -2.043, "structure_is_by_analogy": true}], "energy_above_that_mixture_meV_per_atom": 4}, "notes_on_the_results": {"notes": ["The lowest orders that were compared lie within 1 meV per magnetic atom of each other, so in this method the crystal would order only below about 10 K, if at all, unless other pairs of spins couple more strongly.", "Through its 6 Se, Ce shares edges with 4 Ce and 2 Y. Through its 6 Se, Y shares edges with 6 Ce. That count leaves out Rb.", "The magnetic order is undecided, since the lowest states are too close to rank with confidence.", "Whether the band gap is direct is left open, since the calculated cell is nearly 4 copies of a smaller one, whose bands it folds together.", "Beside the open 4f shell of trivalent Ce, the gap in r²SCAN+rVV10 usually opens at the 4f levels, and one of this size was typically a third of HSE06's in our tests."], "on_the_method": {"known_error": "On compounds with a large volume per atom in our tests, it missed measured formation enthalpies by 0.06 eV per atom and volumes by 1.7% on average. Its competing phases and elements may have used any of our builds. Put on one zero, their energies agreed within 0.13 meV per atom in nine of ten, but about one magnetic run in fifty ended in another state."}}, "run_times": {"relaxation_and_ground_state": ["The learned potential PET-MAD, first guess at the structure, which DFT may not use (16 atoms): 9 s on 4 vCPUs (AMD EPYC).", "r²SCAN+rVV10 single point (16 atoms, 25 k-points, spin-polarised): 3.3 min on 4 vCPUs (Intel Xeon).", "r²SCAN+rVV10 single point, 9 runs (spin-polarised): from 34 s (16 atoms, 50 k-points, light settings) to 14 min (32 atoms, 54 k-points) on 16 vCPUs (Intel Xeon), summing to 26 min.", "r²SCAN+rVV10 relaxation (16 atoms, 50 k-points, spin-polarised, 5 steps): 3.1 min on 16 vCPUs (Intel Xeon).", "r²SCAN+rVV10 single point (16 atoms, 50 k-points, light settings): 27 s on 4 vCPUs (Intel Xeon).", "r²SCAN+rVV10 single point with band energies, 2 runs (16 atoms, 108 k-points, spin-polarised): 3.6 min (bands at 68 k-points) and 4.1 min (bands at 10 k-points) on 16 vCPUs (Intel Xeon).", "Together these used 10 vCPU-hours."]}}